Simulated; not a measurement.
{"material": "amorphous Sr₀.₈Hf₀.₂O₁.₂ on 4H-SiC", "family": "amorphous insulators on GaN and silicon carbide", "design": {"channel": "4H-SiC", "host": "Sr", "guest": "Hf", "share": 0.2, "nitrogen": 0}, "what": "one periodic stack of partly crystallised Sr₀.₈Hf₀.₂O₁.₂ and 4H-SiC(0001), with two interfaces", "formula": "Hf8Sr32C120H24O60Si120", "method": "Quenched from the melt with the learned potential PET-MAD, and partly relaxed in r²SCAN with the channel's inner planes held. The barriers use this stack's line-up, HSE06 edges for the channel, and dielectric-dependent PBE0 edges for the vibrating glass. The channel is two mirrored halves, whose backs are capped with hydrogen and face each other across a gap.", "check_against_measurements": {"summary": "Barriers for holes were compared with 18 photoemission values from three groups, mostly of simple oxides on GaN. A change of insulator within one group's values was 0.63 eV off, against 1.03 eV for predicting no change, but among the metal oxides alone it was hardly better than predicting no change. Barriers for electrons failed the same check (1.6 eV off, no better than no change), and oxynitrides, the interface's own dipole and the other properties are unchecked.", "properties": {"barrier for holes": {"bar": "missed, with an error in a change of 0.63 eV, where 0.5 was allowed and predicting no change gives 1.03", "least_change_taken_as_resolved": "0.65 eV"}}, "failed": {"barrier for electrons": "an error in a change of 1.63 eV, against a bar of 0.50 and 1.60 for predicting no change"}}, "known_limit": "Against 12 measured cases on GaN and SiC, ten of this method's conduction edges were within about 0.8 eV, as often high as low. MgO's was about 3 eV too low, and that of an oxide of Al and Ti 1.5 eV too high. So a change in the barrier for electrons between insulators was no better than predicting none.", "caveats": ["By our own rule, a cell is partly crystallised if its cations' strongest Bragg peak is over half a perfect crystal's. Glassy ones have 0.15 to 0.4 of it, and some lie between.", "The hybrid's gaps of these glasses can miss those of real films by about 2 eV either way. Silica's is 9.9 eV against a measured 8.9 (Afanas'ev and Stesmans, 2000), and MgO's barriers on GaN are 2.3 eV for holes and 0.1 for electrons, against a measured 1.2 and 2.8 (Supardan and colleagues, 2019)."], "quench_ps": 13.8, "partly_crystallised": true, "strongest_bragg_peak_of_the_cations": 0.523, "barriers_ev": {"electrons": -1.567, "holes": 3.245}, "r2scan_gap_at_one_k_point_ev": 0.143, "largest_force_left_ev_angstrom": 0.191, "structure_from_learned_potential": {"lattice_angstrom": [[9.228, 5.328, 0.0], [-9.228, 5.328, 0.0], [0.0, 0.0, 49.243]], "sites_fractional": [["Si", 0.9937, 0.5057, 0.557], ["Si", 0.1735, 0.8363, 0.557], ["Si", 0.0026, 0.0001, 0.557], ["Si", 0.1656, 0.3352, 0.5568], ["Si", 0.3329, 0.6691, 0.557], ["Si", 0.3334, 0.1617, 0.5576], ["Si", 0.4955, 0.5022, 0.5564], ["Si", 0.6732, 0.8428, 0.5571], ["Si", 0.5023, 0.0031, 0.5569], ["Si", 0.6631, 0.3389, 0.5566], ["Si", 0.826, 0.666, 0.5554], ["Si", 0.8394, 0.169, 0.5579], ["C", 0.1659, 0.6679, 0.5438], ["C", 0.336, 0.0007, 0.5431], ["C", 0.1683, 0.1672, 0.5445], ["C", 0.3314, 0.5019, 0.5435], ["C", 0.5022, 0.8366, 0.5443], ["C", 0.4959, 0.3338, 0.544], ["C", 0.6629, 0.6702, 0.5435], ["C", 0.8386, 0.0048, 0.5434], ["C", 0.6704, 0.1718, 0.5454], ["C", 0.828, 0.5015, 0.5429], ["C", 0.0008, 0.8319, 0.5447], ["C", 0.9993, 0.3379, 0.5444], ["Si", 0.1666, 0.6668, 0.5057], ["Si", 0.3337, 0.9999, 0.5053], ["Si", 0.167, 0.1667, 0.5059], ["Si", 0.3329, 0.5003, 0.5055], ["Si", 0.5003, 0.8338, 0.5059], ["Si", 0.4989, 0.3332, 0.5057], ["Si", 0.6656, 0.6673, 0.5054], ["Si", 0.8344, 0.0011, 0.5055], ["Si", 0.6676, 0.1677, 0.5061], ["Si", 0.8323, 0.4999, 0.5051], ["Si", 0.0003, 0.8331, 0.5058], ["Si", 0.9997, 0.334, 0.506], ["C", 0.1667, 0.5, 0.4927], ["C", 0.3333, 0.8333, 0.4927], ["C", 0.1667, 1.0, 0.4927], ["C", 0.3333, 0.3333, 0.4927], ["C", 0.5, 0.6667, 0.4927], ["C", 0.5, 0.1667, 0.4927], ["C", 0.6667, 0.5, 0.4927], ["C", 0.8333, 0.8333, 0.4927], ["C", 0.6667, 1.0, 0.4927], ["C", 0.8333, 0.3333, 0.4927], ["C", 0.0, 0.6667, 0.4927], ["C", 0.0, 0.1667, 0.4927], ["Si", 0.1667, 0.5, 0.4542], ["Si", 0.3333, 0.8333, 0.4542], ["Si", 0.1667, 1.0, 0.4542], ["Si", 0.3333, 0.3333, 0.4542], ["Si", 0.5, 0.6667, 0.4542], ["Si", 0.5, 0.1667, 0.4542], ["Si", 0.6667, 0.5, 0.4542], ["Si", 0.8333, 0.8333, 0.4542], ["Si", 0.6667, 1.0, 0.4542], ["Si", 0.8333, 0.3333, 0.4542], ["Si", 0.0, 0.6667, 0.4542], ["Si", 0.0, 0.1667, 0.4542], ["C", 0.1667, 0.6667, 0.4414], ["C", 0.3333, 0.0, 0.4414], ["C", 0.1667, 0.1667, 0.4414], ["C", 0.3333, 0.5, 0.4414], ["C", 0.5, 0.8333, 0.4414], ["C", 0.5, 0.3333, 0.4414], ["C", 0.6667, 0.6667, 0.4414], ["C", 0.8333, 0.0, 0.4414], ["C", 0.6667, 0.1667, 0.4414], ["C", 0.8333, 0.5, 0.4414], ["C", 0.0, 0.8333, 0.4414], ["C", 0.0, 0.3333, 0.4414], ["Si", 0.1667, 0.6667, 0.4031], ["Si", 0.3333, 0.0, 0.4031], ["Si", 0.1667, 0.1667, 0.4031], ["Si", 0.3333, 0.5, 0.4031], ["Si", 0.5, 0.8333, 0.4031], ["Si", 0.5, 0.3333, 0.4031], ["Si", 0.6667, 0.6667, 0.4031], ["Si", 0.8333, 0.0, 0.4031], ["Si", 0.6667, 0.1667, 0.4031], ["Si", 0.8333, 0.5, 0.4031], ["Si", 0.0, 0.8333, 0.4031], ["Si", 0.0, 0.3333, 0.4031], ["C", 1.0, 0.5, 0.3904], ["C", 0.1667, 0.8333, 0.3904], ["C", 0.0, 0.0, 0.3904], ["C", 0.1667, 0.3333, 0.3904], ["C", 0.3333, 0.6667, 0.3904], ["C", 0.3333, 0.1667, 0.3904], ["C", 0.5, 0.5, 0.3904], ["C", 0.6667, 0.8333, 0.3904], ["C", 0.5, 1.0, 0.3904], ["C", 0.6667, 0.3333, 0.3904], ["C", 0.8333, 0.6667, 0.3904], ["C", 0.8333, 0.1667, 0.3904], ["Si", 1.0, 0.5, 0.352], ["Si", 0.1667, 0.8333, 0.352], ["Si", 0.0, 0.0, 0.352], ["Si", 0.1667, 0.3333, 0.352], ["Si", 0.3333, 0.6667, 0.352], ["Si", 0.3333, 0.1667, 0.352], ["Si", 0.5, 0.5, 0.352], ["Si", 0.6667, 0.8333, 0.352], ["Si", 0.5, 1.0, 0.352], ["Si", 0.6667, 0.3333, 0.352], ["Si", 0.8333, 0.6667, 0.352], ["Si", 0.8333, 0.1667, 0.352], ["C", 0.1667, 0.6667, 0.3392], ["C", 0.3333, 0.0, 0.3392], ["C", 0.1667, 0.1667, 0.3392], ["C", 0.3333, 0.5, 0.3392], ["C", 0.5, 0.8333, 0.3392], ["C", 0.5, 0.3333, 0.3392], ["C", 0.6667, 0.6667, 0.3392], ["C", 0.8333, 0.0, 0.3392], ["C", 0.6667, 0.1667, 0.3392], ["C", 0.8333, 0.5, 0.3392], ["C", 0.0, 0.8333, 0.3392], ["C", 0.0, 0.3333, 0.3392], ["H", 0.1667, 0.6667, 0.3174], ["H", 0.3333, 0.0, 0.3174], ["H", 0.1667, 0.1667, 0.3174], ["H", 0.3333, 0.5, 0.3174], ["H", 0.5, 0.8333, 0.3174], ["H", 0.5, 0.3333, 0.3174], ["H", 0.6667, 0.6667, 0.3174], ["H", 0.8333, 0.0, 0.3174], ["H", 0.6667, 0.1667, 0.3174], ["H", 0.8333, 0.5, 0.3174], ["H", 0.0, 0.8333, 0.3174], ["H", 0.0, 0.3333, 0.3174], ["Si", 0.0084, 0.5043, 0.9992], ["Si", 0.1675, 0.8322, 0.9989], ["Si", 0.994, 0.002, 0.9986], ["Si", 0.1667, 0.3313, 0.0108], ["Si", 0.3356, 0.6694, 0.9993], ["Si", 0.3282, 0.1621, 0.9982], ["Si", 0.4986, 0.4955, 0.9975], ["Si", 0.6667, 0.8394, 0.9981], ["Si", 0.4992, 0.0017, 0.9977], ["Si", 0.6689, 0.334, 0.9983], ["Si", 0.8368, 0.6686, 0.9978], ["Si", 0.8384, 0.1715, 0.9988], ["C", 0.1698, 0.6684, 0.0132], ["C", 0.3331, 0.0003, 0.0122], ["C", 0.1649, 0.1635, 0.0136], ["C", 0.335, 0.5002, 0.0128], ["C", 0.5, 0.8354, 0.0123], ["C", 0.4983, 0.3308, 0.0116], ["C", 0.6655, 0.6666, 0.0106], ["C", 0.8318, 0.0026, 0.0129], ["C", 0.6683, 0.1675, 0.0118], ["C", 0.8372, 0.5014, 0.0117], ["C", 0.0006, 0.8361, 0.0118], ["C", 0.0017, 0.3358, 0.0141], ["Si", 0.1672, 0.6678, 0.0509], ["Si", 0.334, 0.0001, 0.0503], ["Si", 0.1663, 0.1643, 0.0521], ["Si", 0.3354, 0.5017, 0.0518], ["Si", 0.5002, 0.8346, 0.0504], ["Si", 0.5004, 0.3328, 0.0501], ["Si", 0.6669, 0.6666, 0.0497], ["Si", 0.8321, 0.9996, 0.0506], ["Si", 0.6663, 0.1661, 0.0501], ["Si", 0.8341, 0.5008, 0.0502], ["Si", 0.9995, 0.8333, 0.0502], ["Si", 0.9985, 0.3337, 0.0523], ["C", 0.1667, 0.5, 0.0638], ["C", 0.3333, 0.8333, 0.0638], ["C", 0.1667, 1.0, 0.0638], ["C", 0.3333, 0.3333, 0.0638], ["C", 0.5, 0.6667, 0.0638], ["C", 0.5, 0.1667, 0.0638], ["C", 0.6667, 0.5, 0.0638], ["C", 0.8333, 0.8333, 0.0638], ["C", 0.6667, 1.0, 0.0638], ["C", 0.8333, 0.3333, 0.0638], ["C", 0.0, 0.6667, 0.0638], ["C", 0.0, 0.1667, 0.0638], ["Si", 0.1667, 0.5, 0.1023], ["Si", 0.3333, 0.8333, 0.1023], ["Si", 0.1667, 1.0, 0.1023], ["Si", 0.3333, 0.3333, 0.1023], ["Si", 0.5, 0.6667, 0.1023], ["Si", 0.5, 0.1667, 0.1023], ["Si", 0.6667, 0.5, 0.1023], ["Si", 0.8333, 0.8333, 0.1023], ["Si", 0.6667, 1.0, 0.1023], ["Si", 0.8333, 0.3333, 0.1023], ["Si", 0.0, 0.6667, 0.1023], ["Si", 0.0, 0.1667, 0.1023], ["C", 0.1667, 0.6667, 0.1151], ["C", 0.3333, 0.0, 0.1151], ["C", 0.1667, 0.1667, 0.1151], ["C", 0.3333, 0.5, 0.1151], ["C", 0.5, 0.8333, 0.1151], ["C", 0.5, 0.3333, 0.1151], ["C", 0.6667, 0.6667, 0.1151], ["C", 0.8333, 0.0, 0.1151], ["C", 0.6667, 0.1667, 0.1151], ["C", 0.8333, 0.5, 0.1151], ["C", 0.0, 0.8333, 0.1151], ["C", 0.0, 0.3333, 0.1151], ["Si", 0.1667, 0.6667, 0.1534], ["Si", 0.3333, 0.0, 0.1534], ["Si", 0.1667, 0.1667, 0.1534], ["Si", 0.3333, 0.5, 0.1534], ["Si", 0.5, 0.8333, 0.1534], ["Si", 0.5, 0.3333, 0.1534], ["Si", 0.6667, 0.6667, 0.1534], ["Si", 0.8333, 0.0, 0.1534], ["Si", 0.6667, 0.1667, 0.1534], ["Si", 0.8333, 0.5, 0.1534], ["Si", 0.0, 0.8333, 0.1534], ["Si", 0.0, 0.3333, 0.1534], ["C", 1.0, 0.5, 0.1661], ["C", 0.1667, 0.8333, 0.1661], ["C", 0.0, 0.0, 0.1661], ["C", 0.1667, 0.3333, 0.1661], ["C", 0.3333, 0.6667, 0.1661], ["C", 0.3333, 0.1667, 0.1661], ["C", 0.5, 0.5, 0.1661], ["C", 0.6667, 0.8333, 0.1661], ["C", 0.5, 1.0, 0.1661], ["C", 0.6667, 0.3333, 0.1661], ["C", 0.8333, 0.6667, 0.1661], ["C", 0.8333, 0.1667, 0.1661], ["Si", 1.0, 0.5, 0.2045], ["Si", 0.1667, 0.8333, 0.2045], ["Si", 0.0, 0.0, 0.2045], ["Si", 0.1667, 0.3333, 0.2045], ["Si", 0.3333, 0.6667, 0.2045], ["Si", 0.3333, 0.1667, 0.2045], ["Si", 0.5, 0.5, 0.2045], ["Si", 0.6667, 0.8333, 0.2045], ["Si", 0.5, 1.0, 0.2045], ["Si", 0.6667, 0.3333, 0.2045], ["Si", 0.8333, 0.6667, 0.2045], ["Si", 0.8333, 0.1667, 0.2045], ["C", 0.1667, 0.6667, 0.2173], ["C", 0.3333, 0.0, 0.2173], ["C", 0.1667, 0.1667, 0.2173], ["C", 0.3333, 0.5, 0.2173], ["C", 0.5, 0.8333, 0.2173], ["C", 0.5, 0.3333, 0.2173], ["C", 0.6667, 0.6667, 0.2173], ["C", 0.8333, 0.0, 0.2173], ["C", 0.6667, 0.1667, 0.2173], ["C", 0.8333, 0.5, 0.2173], ["C", 0.0, 0.8333, 0.2173], ["C", 0.0, 0.3333, 0.2173], ["H", 0.1667, 0.6667, 0.2391], ["H", 0.3333, 0.0, 0.2391], ["H", 0.1667, 0.1667, 0.2391], ["H", 0.3333, 0.5, 0.2391], ["H", 0.5, 0.8333, 0.2391], ["H", 0.5, 0.3333, 0.2391], ["H", 0.6667, 0.6667, 0.2391], ["H", 0.8333, 0.0, 0.2391], ["H", 0.6667, 0.1667, 0.2391], ["H", 0.8333, 0.5, 0.2391], ["H", 0.0, 0.8333, 0.2391], ["H", 0.0, 0.3333, 0.2391], ["Sr", 0.6952, 0.0582, 0.9374], ["Sr", 0.2075, 0.0523, 0.6743], ["O", 0.1425, 0.2727, 0.7571], ["Sr", 0.3976, 0.3888, 0.7396], ["O", 0.1209, 0.9067, 0.7167], ["Sr", 0.3324, 0.7865, 0.8042], ["Sr", 0.6665, 0.6812, 0.9372], ["O", 0.8763, 0.828, 0.7523], ["O", 0.67, 0.3372, 0.9656], ["O", 0.856, 0.5779, 0.7716], ["O", 0.4522, 0.6289, 0.8482], ["O", 0.7689, 0.4981, 0.6455], ["O", 0.5009, 0.9477, 0.642], ["Sr", 0.9918, 0.7538, 0.6185], ["O", 0.5086, 0.955, 0.8367], ["O", 0.7988, 0.107, 0.6497], ["Sr", 0.9997, 0.0473, 0.7318], ["O", 0.5452, 0.7485, 0.6724], ["Sr", 0.3257, 0.8043, 0.9339], ["O", 0.195, 0.8483, 0.5902], ["Sr", 0.48, 0.2845, 0.9355], ["O", 0.3374, 0.1418, 0.5904], ["O", 0.42, 0.1611, 0.6434], ["Sr", 0.3542, 0.4755, 0.8111], ["O", 0.0314, 0.4989, 0.967], ["Hf", 0.6236, 0.9576, 0.6755], ["O", 0.5697, 0.5519, 0.7049], ["O", 0.7867, 0.0298, 0.8163], ["O", 0.152, 0.5028, 0.8032], ["O", 0.8655, 0.6745, 0.9031], ["Sr", 0.5183, 0.7328, 0.6212], ["Sr", 0.1379, 0.5028, 0.6154], ["O", 0.1985, 0.8577, 0.6477], ["O", 0.4954, 0.4845, 0.9009], ["O", 0.2131, 0.5123, 0.6619], ["O", 0.9752, 0.5201, 0.5893], ["O", 0.6593, 0.2706, 0.8315], ["O", 0.506, 0.0107, 0.5901], ["Sr", 0.8628, 0.4896, 0.9363], ["Hf", 0.3914, 0.5259, 0.6813], ["O", 0.5122, 0.9947, 0.7791], ["Sr", 0.5742, 0.771, 0.7338], ["O", 0.4983, 0.6115, 0.775], ["Sr", 0.1898, 0.4177, 0.9491], ["Sr", 0.0832, 0.9272, 0.9374], ["O", 0.8463, 0.6612, 0.836], ["O", 0.6509, 0.2744, 0.9019], ["Sr", 0.7585, 0.3648, 0.7447], ["Sr", 0.0206, 0.2547, 0.6749], ["O", 0.5195, 0.2582, 0.7277], ["Sr", 0.7556, 0.7135, 0.7932], ["Hf", 0.6519, 0.1087, 0.8084], ["O", 0.337, 0.6529, 0.967], ["Sr", 0.1543, 0.5172, 0.7523], ["O", 0.1644, 0.3369, 0.5895], ["Sr", 0.6619, 0.8723, 0.8535], ["Hf", 0.0056, 0.7329, 0.7453], ["Sr", 0.2254, 0.7251, 0.6878], ["Sr", 0.384, 0.0093, 0.7408], ["Hf", 0.8805, 0.0146, 0.6186], ["O", 0.3309, 0.5902, 0.7159], ["Sr", 0.6952, 0.2059, 0.6199], ["O", 0.8663, 0.2005, 0.9668], ["O", 0.4927, 0.5024, 0.59], ["O", 0.4785, 0.4823, 0.9646], ["O", 0.7975, 0.6523, 0.5885], ["O", 0.2365, 0.553, 0.9075], ["O", 0.7931, 0.9758, 0.7005], ["O", 0.8172, 0.266, 0.7833], ["Sr", 0.4791, 0.1, 0.871], ["O", 0.0606, 0.1138, 0.6434], ["O", 0.9932, 0.022, 0.9667], ["Sr", 0.5609, 0.3435, 0.6794], ["O", 0.3311, 0.6691, 0.5898], ["O", 0.6531, 0.3559, 0.5902], ["O", 0.9885, 0.5734, 0.7211], ["O", 0.6964, 0.866, 0.5897], ["Sr", 0.0366, 0.7963, 0.8708], ["Sr", 0.7704, 0.7309, 0.6797], ["O", 0.553, 0.8033, 0.9005], ["O", 0.1698, 0.8216, 0.9663], ["O", 0.8024, 0.8203, 0.6358], ["O", 0.5037, 0.499, 0.6451], ["O", 0.4956, 0.0017, 0.9647], ["O", 0.6688, 0.8567, 0.9655], ["O", 0.185, 0.7735, 0.7643], ["O", 0.0041, 0.9918, 0.5903], ["Hf", 0.415, 0.6035, 0.8885], ["O", 0.8497, 0.1608, 0.5914], ["Sr", 0.8929, 0.4826, 0.8131], ["Sr", 0.6898, 0.4825, 0.873], ["Sr", 0.2951, 0.2846, 0.6207], ["O", 0.2986, 0.1495, 0.966], ["O", 0.2837, 0.3071, 0.689], ["Sr", 0.003, 0.2259, 0.7974], ["Hf", 0.3553, 0.9834, 0.6193], ["Hf", 0.6551, 0.5096, 0.6145], ["O", 0.4854, 0.9385, 0.7043], ["O", 0.2538, 0.9503, 0.8969], ["O", 0.8437, 0.6704, 0.9648]]}, "structure_after_r2scan": {"lattice_angstrom": [[9.228, 5.328, 0.0], [-9.228, 5.328, 0.0], [0.0, 0.0, 49.243]], "sites_fractional": [["Si", 0.9928, 0.5012, 0.557], ["Si", 0.1725, 0.8329, 0.5564], ["Si", 0.0021, 0.9978, 0.5566], ["Si", 0.1657, 0.3351, 0.5577], ["Si", 0.3335, 0.6682, 0.5568], ["Si", 0.3338, 0.1587, 0.5573], ["Si", 0.4956, 0.4989, 0.5562], ["Si", 0.6718, 0.8394, 0.5566], ["Si", 0.5027, 0.0006, 0.5563], ["Si", 0.6637, 0.335, 0.5559], ["Si", 0.8263, 0.6625, 0.5552], ["Si", 0.8392, 0.1657, 0.5577], ["C", 0.1651, 0.6646, 0.5439], ["C", 0.3358, 0.998, 0.5429], ["C", 0.1683, 0.1664, 0.5451], ["C", 0.3318, 0.5003, 0.544], ["C", 0.5023, 0.8345, 0.5441], ["C", 0.4962, 0.3311, 0.5441], ["C", 0.6631, 0.6675, 0.5437], ["C", 0.838, 0.0016, 0.5435], ["C", 0.6708, 0.1691, 0.5452], ["C", 0.8284, 0.4989, 0.5428], ["C", 0.0003, 0.8299, 0.5448], ["C", 0.9993, 0.3349, 0.5447], ["Si", 0.1663, 0.666, 0.5056], ["Si", 0.3338, 0.9994, 0.5051], ["Si", 0.1671, 0.1668, 0.5061], ["Si", 0.3328, 0.4999, 0.5056], ["Si", 0.5002, 0.8333, 0.5056], ["Si", 0.4988, 0.3327, 0.5055], ["Si", 0.6655, 0.6668, 0.5053], ["Si", 0.8344, 0.0006, 0.5054], ["Si", 0.6679, 0.1674, 0.5058], ["Si", 0.8324, 0.4995, 0.505], ["Si", 0.0002, 0.8325, 0.5057], ["Si", 0.9998, 0.3334, 0.506], ["C", 0.1667, 0.5, 0.4927], ["C", 0.3333, 0.8333, 0.4927], ["C", 0.1667, 1.0, 0.4927], ["C", 0.3333, 0.3333, 0.4927], ["C", 0.5, 0.6667, 0.4927], ["C", 0.5, 0.1667, 0.4927], ["C", 0.6667, 0.5, 0.4927], ["C", 0.8333, 0.8333, 0.4927], ["C", 0.6667, 1.0, 0.4927], ["C", 0.8333, 0.3333, 0.4927], ["C", 0.0, 0.6667, 0.4927], ["C", 0.0, 0.1667, 0.4927], ["Si", 0.1667, 0.5, 0.4542], ["Si", 0.3333, 0.8333, 0.4542], ["Si", 0.1667, 1.0, 0.4542], ["Si", 0.3333, 0.3333, 0.4542], ["Si", 0.5, 0.6667, 0.4542], ["Si", 0.5, 0.1667, 0.4542], ["Si", 0.6667, 0.5, 0.4542], ["Si", 0.8333, 0.8333, 0.4542], ["Si", 0.6667, 1.0, 0.4542], ["Si", 0.8333, 0.3333, 0.4542], ["Si", 0.0, 0.6667, 0.4542], ["Si", 0.0, 0.1667, 0.4542], ["C", 0.1667, 0.6667, 0.4414], ["C", 0.3333, 0.0, 0.4414], ["C", 0.1667, 0.1667, 0.4414], ["C", 0.3333, 0.5, 0.4414], ["C", 0.5, 0.8333, 0.4414], ["C", 0.5, 0.3333, 0.4414], ["C", 0.6667, 0.6667, 0.4414], ["C", 0.8333, 0.0, 0.4414], ["C", 0.6667, 0.1667, 0.4414], ["C", 0.8333, 0.5, 0.4414], ["C", 0.0, 0.8333, 0.4414], ["C", 0.0, 0.3333, 0.4414], ["Si", 0.1667, 0.6667, 0.4031], ["Si", 0.3333, 0.0, 0.4031], ["Si", 0.1667, 0.1667, 0.4031], ["Si", 0.3333, 0.5, 0.4031], ["Si", 0.5, 0.8333, 0.4031], ["Si", 0.5, 0.3333, 0.4031], ["Si", 0.6667, 0.6667, 0.4031], ["Si", 0.8333, 0.0, 0.4031], ["Si", 0.6667, 0.1667, 0.4031], ["Si", 0.8333, 0.5, 0.4031], ["Si", 0.0, 0.8333, 0.4031], ["Si", 0.0, 0.3333, 0.4031], ["C", 1.0, 0.5, 0.3904], ["C", 0.1667, 0.8333, 0.3904], ["C", 0.0, 0.0, 0.3904], ["C", 0.1667, 0.3333, 0.3904], ["C", 0.3333, 0.6667, 0.3904], ["C", 0.3333, 0.1667, 0.3904], ["C", 0.5, 0.5, 0.3904], ["C", 0.6667, 0.8333, 0.3904], ["C", 0.5, 1.0, 0.3904], ["C", 0.6667, 0.3333, 0.3904], ["C", 0.8333, 0.6667, 0.3904], ["C", 0.8333, 0.1667, 0.3904], ["Si", 1.0, 0.5, 0.352], ["Si", 0.1667, 0.8333, 0.352], ["Si", 0.0, 0.0, 0.352], ["Si", 0.1667, 0.3333, 0.352], ["Si", 0.3333, 0.6667, 0.352], ["Si", 0.3333, 0.1667, 0.352], ["Si", 0.5, 0.5, 0.352], ["Si", 0.6667, 0.8333, 0.352], ["Si", 0.5, 1.0, 0.352], ["Si", 0.6667, 0.3333, 0.352], ["Si", 0.8333, 0.6667, 0.352], ["Si", 0.8333, 0.1667, 0.352], ["C", 0.1667, 0.6667, 0.3392], ["C", 0.3333, 0.0, 0.3392], ["C", 0.1667, 0.1667, 0.3392], ["C", 0.3333, 0.5, 0.3392], ["C", 0.5, 0.8333, 0.3392], ["C", 0.5, 0.3333, 0.3392], ["C", 0.6667, 0.6667, 0.3392], ["C", 0.8333, 0.0, 0.3392], ["C", 0.6667, 0.1667, 0.3392], ["C", 0.8333, 0.5, 0.3392], ["C", 0.0, 0.8333, 0.3392], ["C", 0.0, 0.3333, 0.3392], ["H", 0.1667, 0.6667, 0.3174], ["H", 0.3333, 0.0, 0.3174], ["H", 0.1667, 0.1667, 0.3174], ["H", 0.3333, 0.5, 0.3174], ["H", 0.5, 0.8333, 0.3174], ["H", 0.5, 0.3333, 0.3174], ["H", 0.6667, 0.6667, 0.3174], ["H", 0.8333, 0.0, 0.3174], ["H", 0.6667, 0.1667, 0.3174], ["H", 0.8333, 0.5, 0.3174], ["H", 0.0, 0.8333, 0.3174], ["H", 0.0, 0.3333, 0.3174], ["Si", 0.0098, 0.5038, 0.9997], ["Si", 0.1677, 0.8323, 0.9993], ["Si", 0.9942, 0.0019, 0.9983], ["Si", 0.1653, 0.3302, 0.0105], ["Si", 0.336, 0.6694, 0.9996], ["Si", 0.3269, 0.1612, 0.9988], ["Si", 0.4949, 0.4918, 0.9983], ["Si", 0.6665, 0.8382, 0.9985], ["Si", 0.4995, 0.0022, 0.9984], ["Si", 0.6657, 0.3323, 0.9991], ["Si", 0.836, 0.6676, 0.998], ["Si", 0.8377, 0.1717, 0.9991], ["C", 0.1702, 0.6687, 0.0132], ["C", 0.3328, 0.9995, 0.0123], ["C", 0.1635, 0.1628, 0.0134], ["C", 0.3335, 0.4995, 0.0129], ["C", 0.5002, 0.8353, 0.0123], ["C", 0.4968, 0.3293, 0.0121], ["C", 0.6643, 0.6649, 0.0103], ["C", 0.8315, 0.002, 0.0126], ["C", 0.6676, 0.1672, 0.012], ["C", 0.8365, 0.5002, 0.0113], ["C", 0.9998, 0.8352, 0.0115], ["C", 0.0007, 0.3348, 0.0141], ["Si", 0.1674, 0.6679, 0.051], ["Si", 0.334, 0.0001, 0.0505], ["Si", 0.166, 0.1645, 0.0521], ["Si", 0.3345, 0.5011, 0.052], ["Si", 0.5001, 0.8346, 0.0505], ["Si", 0.4999, 0.3324, 0.0505], ["Si", 0.6667, 0.6663, 0.0498], ["Si", 0.8323, 0.9997, 0.0506], ["Si", 0.6663, 0.1659, 0.0504], ["Si", 0.8343, 0.5007, 0.0502], ["Si", 0.9995, 0.8335, 0.0502], ["Si", 0.9987, 0.3334, 0.0524], ["C", 0.1667, 0.5, 0.0638], ["C", 0.3333, 0.8333, 0.0638], ["C", 0.1667, 1.0, 0.0638], ["C", 0.3333, 0.3333, 0.0638], ["C", 0.5, 0.6667, 0.0638], ["C", 0.5, 0.1667, 0.0638], ["C", 0.6667, 0.5, 0.0638], ["C", 0.8333, 0.8333, 0.0638], ["C", 0.6667, 1.0, 0.0638], ["C", 0.8333, 0.3333, 0.0638], ["C", 0.0, 0.6667, 0.0638], ["C", 0.0, 0.1667, 0.0638], ["Si", 0.1667, 0.5, 0.1023], ["Si", 0.3333, 0.8333, 0.1023], ["Si", 0.1667, 1.0, 0.1023], ["Si", 0.3333, 0.3333, 0.1023], ["Si", 0.5, 0.6667, 0.1023], ["Si", 0.5, 0.1667, 0.1023], ["Si", 0.6667, 0.5, 0.1023], ["Si", 0.8333, 0.8333, 0.1023], ["Si", 0.6667, 1.0, 0.1023], ["Si", 0.8333, 0.3333, 0.1023], ["Si", 0.0, 0.6667, 0.1023], ["Si", 0.0, 0.1667, 0.1023], ["C", 0.1667, 0.6667, 0.1151], ["C", 0.3333, 0.0, 0.1151], ["C", 0.1667, 0.1667, 0.1151], ["C", 0.3333, 0.5, 0.1151], ["C", 0.5, 0.8333, 0.1151], ["C", 0.5, 0.3333, 0.1151], ["C", 0.6667, 0.6667, 0.1151], ["C", 0.8333, 0.0, 0.1151], ["C", 0.6667, 0.1667, 0.1151], ["C", 0.8333, 0.5, 0.1151], ["C", 0.0, 0.8333, 0.1151], ["C", 0.0, 0.3333, 0.1151], ["Si", 0.1667, 0.6667, 0.1534], ["Si", 0.3333, 0.0, 0.1534], ["Si", 0.1667, 0.1667, 0.1534], ["Si", 0.3333, 0.5, 0.1534], ["Si", 0.5, 0.8333, 0.1534], ["Si", 0.5, 0.3333, 0.1534], ["Si", 0.6667, 0.6667, 0.1534], ["Si", 0.8333, 0.0, 0.1534], ["Si", 0.6667, 0.1667, 0.1534], ["Si", 0.8333, 0.5, 0.1534], ["Si", 0.0, 0.8333, 0.1534], ["Si", 0.0, 0.3333, 0.1534], ["C", 1.0, 0.5, 0.1661], ["C", 0.1667, 0.8333, 0.1661], ["C", 0.0, 0.0, 0.1661], ["C", 0.1667, 0.3333, 0.1661], ["C", 0.3333, 0.6667, 0.1661], ["C", 0.3333, 0.1667, 0.1661], ["C", 0.5, 0.5, 0.1661], ["C", 0.6667, 0.8333, 0.1661], ["C", 0.5, 1.0, 0.1661], ["C", 0.6667, 0.3333, 0.1661], ["C", 0.8333, 0.6667, 0.1661], ["C", 0.8333, 0.1667, 0.1661], ["Si", 1.0, 0.5, 0.2045], ["Si", 0.1667, 0.8333, 0.2045], ["Si", 0.0, 0.0, 0.2045], ["Si", 0.1667, 0.3333, 0.2045], ["Si", 0.3333, 0.6667, 0.2045], ["Si", 0.3333, 0.1667, 0.2045], ["Si", 0.5, 0.5, 0.2045], ["Si", 0.6667, 0.8333, 0.2045], ["Si", 0.5, 1.0, 0.2045], ["Si", 0.6667, 0.3333, 0.2045], ["Si", 0.8333, 0.6667, 0.2045], ["Si", 0.8333, 0.1667, 0.2045], ["C", 0.1667, 0.6667, 0.2173], ["C", 0.3333, 0.0, 0.2173], ["C", 0.1667, 0.1667, 0.2173], ["C", 0.3333, 0.5, 0.2173], ["C", 0.5, 0.8333, 0.2173], ["C", 0.5, 0.3333, 0.2173], ["C", 0.6667, 0.6667, 0.2173], ["C", 0.8333, 0.0, 0.2173], ["C", 0.6667, 0.1667, 0.2173], ["C", 0.8333, 0.5, 0.2173], ["C", 0.0, 0.8333, 0.2173], ["C", 0.0, 0.3333, 0.2173], ["H", 0.1667, 0.6667, 0.2391], ["H", 0.3333, 0.0, 0.2391], ["H", 0.1667, 0.1667, 0.2391], ["H", 0.3333, 0.5, 0.2391], ["H", 0.5, 0.8333, 0.2391], ["H", 0.5, 0.3333, 0.2391], ["H", 0.6667, 0.6667, 0.2391], ["H", 0.8333, 0.0, 0.2391], ["H", 0.6667, 0.1667, 0.2391], ["H", 0.8333, 0.5, 0.2391], ["H", 0.0, 0.8333, 0.2391], ["H", 0.0, 0.3333, 0.2391], ["Sr", 0.6958, 0.0477, 0.9385], ["Sr", 0.2111, 0.0231, 0.6734], ["O", 0.1482, 0.2351, 0.7545], ["Sr", 0.405, 0.366, 0.7386], ["O", 0.1262, 0.8634, 0.7166], ["Sr", 0.3631, 0.7304, 0.8012], ["Sr", 0.6474, 0.6642, 0.9397], ["O", 0.9385, 0.8296, 0.7615], ["O", 0.6603, 0.333, 0.9661], ["O", 0.8591, 0.5438, 0.7718], ["O", 0.4545, 0.6056, 0.8476], ["O", 0.762, 0.4808, 0.6457], ["O", 0.5039, 0.927, 0.6412], ["Sr", 0.9933, 0.7662, 0.6177], ["O", 0.5168, 0.9164, 0.8335], ["O", 0.7985, 0.0944, 0.6508], ["Sr", 0.0067, 0.0091, 0.7305], ["O", 0.5316, 0.7211, 0.6724], ["Sr", 0.3297, 0.8121, 0.9358], ["O", 0.1929, 0.8415, 0.5898], ["Sr", 0.4714, 0.2668, 0.936], ["O", 0.3376, 0.134, 0.5902], ["O", 0.4159, 0.1368, 0.6431], ["Sr", 0.3666, 0.4342, 0.8128], ["O", 0.0383, 0.4989, 0.9674], ["Hf", 0.6215, 0.9326, 0.6743], ["O", 0.5691, 0.5265, 0.7044], ["O", 0.7982, 0.9935, 0.816], ["O", 0.1569, 0.4472, 0.8043], ["O", 0.8739, 0.6528, 0.904], ["Sr", 0.5152, 0.7096, 0.6202], ["Sr", 0.1416, 0.5164, 0.6162], ["O", 0.199, 0.8267, 0.6468], ["O", 0.4737, 0.4775, 0.9024], ["O", 0.2073, 0.4787, 0.6624], ["O", 0.9705, 0.5083, 0.5895], ["O", 0.6516, 0.2206, 0.8256], ["O", 0.5103, 0.008, 0.5897], ["Sr", 0.8577, 0.4728, 0.9393], ["Hf", 0.3897, 0.4984, 0.6806], ["O", 0.5334, 0.9404, 0.774], ["Sr", 0.5612, 0.7573, 0.7338], ["O", 0.4984, 0.5915, 0.778], ["Sr", 0.1998, 0.4216, 0.9503], ["Sr", 0.0472, 0.8877, 0.9378], ["O", 0.8513, 0.613, 0.8372], ["O", 0.6399, 0.2596, 0.8993], ["Sr", 0.7654, 0.3343, 0.7435], ["Sr", 0.0253, 0.226, 0.6746], ["O", 0.523, 0.2314, 0.7283], ["Sr", 0.7726, 0.6867, 0.795], ["Hf", 0.66, 0.0631, 0.8045], ["O", 0.3418, 0.6547, 0.9669], ["Sr", 0.1536, 0.4736, 0.7521], ["O", 0.1649, 0.3419, 0.5907], ["Sr", 0.6728, 0.8448, 0.8535], ["Hf", 0.0228, 0.7029, 0.7475], ["Sr", 0.2234, 0.6959, 0.6878], ["Sr", 0.3894, 0.9824, 0.7408], ["Hf", 0.8685, 0.9992, 0.6173], ["O", 0.3303, 0.5627, 0.7164], ["Sr", 0.6986, 0.1996, 0.6197], ["O", 0.8626, 0.2021, 0.9668], ["O", 0.4942, 0.4965, 0.5903], ["O", 0.4678, 0.4718, 0.9654], ["O", 0.7992, 0.6455, 0.5886], ["O", 0.2187, 0.5661, 0.9018], ["O", 0.7845, 0.9348, 0.7014], ["O", 0.828, 0.2252, 0.7806], ["Sr", 0.4876, 0.0674, 0.8687], ["O", 0.0527, 0.0744, 0.6437], ["O", 0.9901, 0.0165, 0.9659], ["Sr", 0.5591, 0.3191, 0.6781], ["O", 0.335, 0.6736, 0.5898], ["O", 0.6532, 0.3466, 0.5899], ["O", 0.9966, 0.5374, 0.723], ["O", 0.6931, 0.8611, 0.5897], ["Sr", 0.0719, 0.7058, 0.8766], ["Sr", 0.761, 0.7022, 0.6776], ["O", 0.5524, 0.7947, 0.8985], ["O", 0.1693, 0.8211, 0.9665], ["O", 0.7837, 0.8024, 0.635], ["O", 0.4974, 0.4751, 0.6457], ["O", 0.4985, 0.0046, 0.965], ["O", 0.6671, 0.8519, 0.9655], ["O", 0.1993, 0.7338, 0.7654], ["O", 0.0009, 0.9866, 0.5903], ["Hf", 0.4035, 0.5993, 0.8872], ["O", 0.8488, 0.1528, 0.5916], ["Sr", 0.8886, 0.4345, 0.8127], ["Sr", 0.685, 0.4782, 0.8757], ["Sr", 0.2841, 0.2652, 0.62], ["O", 0.2957, 0.1474, 0.9666], ["O", 0.2861, 0.2783, 0.6893], ["Sr", 0.0122, 0.1808, 0.7949], ["Hf", 0.357, 0.9645, 0.6179], ["Hf", 0.6561, 0.4978, 0.6134], ["O", 0.4894, 0.9207, 0.7036], ["O", 0.2589, 0.9201, 0.8945], ["O", 0.8419, 0.6679, 0.9646]]}, "definitions": "The barrier for holes is the channel's valence edge less the insulator's, and that for electrons is the insulator's conduction edge less the channel's. By our own rule, the glass's valence edge passes over one filled level for every 20 anions, which in oxides usually puts it 0.2 to 0.7 eV under the highest, and with nitrogen can put it further. Its conduction edge passes over up to as many empty levels that are spread over fewer than ten atoms.", "run_times": ["r²SCAN and HSE06 on the channel's crystal (8 atoms): 8 s on 16 vCPUs (Intel Xeon).", "melt, quench and vibrations of the glass with PET-MAD, 6 runs (99 atoms): 2,639 to 2,759 s each on 4 vCPUs (AMD EPYC).", "r²SCAN relaxation of the glass in the DFT code, 6 runs (99 atoms): 403 to 711 s each on 16 vCPUs (AMD EPYC).", "levels of the glass in the DFT code, once with HSE06 and twice with dielectric-dependent PBE0, 6 runs (99 atoms): 349 to 619 s each on 16 vCPUs (AMD EPYC).", "melt and quench of the insulator on the channel with PET-MAD, 10 runs (268 atoms): 705 to 1,721 s each on 16 vCPUs (AMD EPYC, Intel Xeon).", "r²SCAN relaxation of the stack in the DFT code, 10 runs (364 atoms): 323 to 505 s each on 16 vCPUs (AMD EPYC, Intel Xeon)."]}